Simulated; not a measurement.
{"formula": "Ag2HgSnTeS3", "space_group": "Cm", "property": "Seebeck coefficient against doping and temperature", "of": {"carriers": "electrons"}, "method": {"name": "Boltzmann equation at a constant relaxation time, on HSE06's bands with spin–orbit coupling, as our own script fitted them to its levels and r²SCAN's", "program": "The DFT code and BoltzTraP2 26.3.1", "known_error": "In our tests on five undoped semimetals at 300 K, it had the wrong sign in two, and missed the measured coefficients by 8 to 79 μV/K, while it gave another, Fe₂VAl, a false gap of about 1 eV. In later tests with the DFT code on ScAs and WSi₂, whose bands overlap by over 1 eV, it had the right signs, and missed their small coefficients by up to 7 μV/K. In our tests on 16 doped crystals with gaps under 1 eV in r²SCAN, it missed 66 measured coefficients by 20 μV/K in the median, and nine in ten by under 70."}, "notes": ["BoltzTraP2 interpolated the bands from 490 k-points that symmetry leaves distinct, and misses further points near the edges by about 1 meV.", "Each mass is that of one parabolic band with as many electrons and the same conductivity or Seebeck coefficient. Those are of the electrons alone, and count the undoped crystal's own among them.", "The values without an axis are for grains of all orientations side by side. In so low a symmetry the axes are the conductivity's principal ones, which are found anew at each doping and temperature.", "While one sign of carrier conducts, the coefficient depends on how the relaxation time changes with energy, and not on its length. The second set of values has scattering in proportion to the density of states, which in doped crystals missed measurements by more, nearly always falling short, and sometimes had the wrong sign.", "Doping only moves the Fermi level in the static crystal's bands, which is crude at 10²¹ per cm³. Phonon drag and polarons are left out, and whether the crystal can be so doped or so heated isn't calculated.", "The remaining notes are on the crystal's structure and ground state.", "The ground state's two gaps alone don't show whether spin–orbit coupling has inverted the bands.", "r²SCAN+rVV10 puts Cu's and Ag's filled d levels too high, so such a compound's gap is typically 0.6 to 1.1 eV too narrow, and can close."], "caution": "Some of these results are doubtful; see the notes after them.", "values": {"net_doping_per_cm3": [1e+18, 1e+19, 1e+20, 1e+21], "seebeck_coefficient_microvolt_per_K": {"300 K": [-229, -81, -24, null], "600 K": [-321, -146, -50, null], "900 K": [-303, -196, -78, null]}, "seebeck_coefficient_with_scattering_by_density_of_states_microvolt_per_K": {"300 K": [-179, -44, -3, null], "600 K": [-261, -91, -6, null], "900 K": [-287, -130, -12, null]}, "seebeck_coefficient_by_axis_microvolt_per_K": {"best conducting": {"300 K": [-225, -82, -25, null], "600 K": [-320, -147, -51, null], "900 K": [-336, -198, -80, null]}, "second": {"300 K": [-233, -81, -24, null], "600 K": [-321, -145, -50, null], "900 K": [-231, -194, -81, null]}, "third": {"300 K": [-229, -82, -23, null], "600 K": [-322, -146, -48, null], "900 K": [-348, -195, -74, null]}}, "conductivity_over_relaxation_time_1e18_per_ohm_m_s": {"300 K": [0.2, 1.8, 12, null], "600 K": [0.18, 1.7, 11, null], "900 K": [0.23, 1.6, 11, null]}, "conductivity_over_relaxation_time_by_axis_1e18_per_ohm_m_s": {"best conducting": {"300 K": [0.22, 1.9, 13, null], "600 K": [0.2, 1.8, 13, null], "900 K": [0.25, 1.7, 12, null]}, "second": {"300 K": [0.2, 1.8, 11, null], "600 K": [0.18, 1.7, 11, null], "900 K": [0.25, 1.5, 11, null]}, "third": {"300 K": [0.19, 1.7, 11, null], "600 K": [0.17, 1.6, 11, null], "900 K": [0.21, 1.5, 10, null]}}, "undoped_seebeck_coefficient_microvolt_per_K": {"600 K": -348, "900 K": -234}, "undoped_seebeck_coefficient_with_scattering_by_density_of_states_microvolt_per_K": {"600 K": -526, "900 K": -340}, "undoped_seebeck_coefficient_by_axis_microvolt_per_K": {"best conducting": {"600 K": -99, "900 K": -47}, "second": {"600 K": -473, "900 K": -334}, "third": {"600 K": -569, "900 K": -390}}, "undoped_conductivity_over_relaxation_time_1e18_per_ohm_m_s": {"600 K": 0.0092, "900 K": 0.14}, "undoped_conductivity_over_relaxation_time_by_axis_1e18_per_ohm_m_s": {"best conducting": {"600 K": 0.011, "900 K": 0.17}, "second": {"600 K": 0.0091, "900 K": 0.14}, "third": {"600 K": 0.0074, "900 K": 0.11}}, "undoped_carriers_of_each_sign_per_cm3": {"600 K": 4.2e+16, "900 K": 7e+17}, "fermi_level_above_the_conduction_band_bottom_eV": {"300 K": [0.0, 0.12, 0.44, null], "600 K": [-0.06, 0.1, 0.43, null], "900 K": [-0.12, 0.06, 0.41, null]}, "conductivity_mass_in_electron_masses": {"300 K": [0.14, 0.15, 0.24, null], "600 K": [0.15, 0.17, 0.25, null], "900 K": [0.17, 0.18, 0.26, null]}, "seebeck_mass_in_electron_masses": {"300 K": [0.12, 0.13, 0.17, null], "600 K": [0.13, 0.14, 0.18, null], "900 K": [0.14, 0.14, 0.2, null]}, "highest_power_factor_over_relaxation_time_1e10_W_per_m_K2_s": {"300 K": 1.3, "600 K": 3.7, "900 K": 7.3}, "doping_at_that_power_factor_per_cm3": {"300 K": 4e+18, "600 K": 1e+19, "900 K": 1e+20}, "seebeck_coefficient_at_that_power_factor_microvolt_per_K": {"300 K": -130, "600 K": -132, "900 K": -72}, "with_a_coefficient_of_at_least_100_microvolt_per_K": {"highest_power_factor_over_relaxation_time_1e10_W_per_m_K2_s": {"900 K": 6.7}, "doping_at_that_power_factor_per_cm3": {"900 K": 3e+19}, "seebeck_coefficient_at_that_power_factor_microvolt_per_K": {"900 K": -126}}, "gap_of_these_bands_eV": 0.66}, "structure": {"cell": {"a": 8.44, "b": 8.132, "c": 7.344, "beta": 124.21}, "sites": [["Ag", "4b", 0, 0.204, 0], ["Hg", "2a", 0.4547, 0, 0.4688], ["Sn", "2a", 0.9543, 0, 0.4653], ["Te", "2a", 0.3462, 0, 0.7582], ["S", "2a", 0.8293, 0, 0.6902], ["S", "4b", 0.3541, 0.2622, 0.2224]], "relaxed_in": "r²SCAN+rVV10", "starting_structure": "a calculated one from the Open Quantum Materials Database"}, "ground_state": {"method": "r²SCAN+rVV10", "program": "dft", "energy_above_hull_meV_per_atom": 49, "magnetic_order": "none"}, "notes_on_the_results": {"notes": ["The bands are r²SCAN's, corrected by a fit to HSE06's own levels at 47 k-points. Near the edges the fit misses a point that is left out of it by about 3 meV, on average.", "The bands have a gap of 0.66 eV, against a gap of 0.15 eV in r²SCAN with spin–orbit coupling. HSE06 was made self-consistent on a thin k-mesh, which can widen a narrow gap by about 0.05 eV.", "Within 0.3 eV of their bottom, the conduction bands have minima at Γ (one valley).", "The undoped crystal's own electrons and holes change the coefficient by 10 μV/K or more up to 10¹⁸ per cm³ at 900 K, and the second set's often at heavier doping and lower temperature too. Those values hang on the gap, and on giving electrons and holes the same relaxation time.", "The undoped values hang on the gap, and the coefficient above all on the assumption that electrons and holes have the same relaxation time. At 600 K they hold only for a perfect crystal, since a real one's defects can outnumber so few carriers. At 300 K the gap is too wide for the sums to give them.", "A null Seebeck coefficient at one doping is where the Fermi level would lie over 0.5 eV beyond the gap, which wasn't calculated.", "The highest power factor is sought among the dopings of 10¹⁷ to 10²¹ per cm³ that give the coefficient the carriers' own sign, and leave the Fermi level within 0.5 eV of the gap. At 900 K it is still rising at one of those limits. At 900 K its coefficient is under 100 μV/K in size, so the carriers' own conduction of heat would leave a poor thermoelectric."]}, "run_times": {"this_property": ["r²SCAN single point, 2 runs (8 atoms): 10 s (45 k-points) and 14 s (180 k-points) on 4 vCPUs (AMD EPYC).", "r²SCAN single point with band energies (8 atoms, 120 k-points, bands at 195 k-points): 13 s on 16 vCPUs (AMD EPYC).", "r²SCAN single point with band energies, 2 runs (8 atoms, 120 k-points): 11 s (bands at 21 k-points) and 42 s (bands at 5 k-points) on 4 vCPUs.", "r²SCAN+SOC single point with band energies, 7 runs (8 atoms, 100 k-points): from 22 s (bands at 8 k-points) to 57 s (bands at 130 k-points) on 16 vCPUs, summing to 4.7 min.", "Gaussian-process model of a hybrid's correction to the bands, 3 runs: 1 to 3 s each on 4 vCPUs, summing to 6 s.", "HSE06+SOC single point with band energies, 2 runs (8 atoms, 16 k-points, light settings): 2.3 min (bands at 17 k-points) and 2.6 min (bands at 22 k-points) on 16 vCPUs (AMD EPYC).", "r²SCAN+SOC single point with band energies, 2 runs (8 atoms, 100 k-points): 14 s (bands at 6 k-points) and 19 s (bands at 18 k-points) on 16 vCPUs (AMD EPYC).", "BoltzTraP2, band interpolation and Boltzmann transport (8 atoms, 8 bands, 490 irreducible k-points): 24 s on 4 vCPUs (Intel Xeon).", "BoltzTraP2, band interpolation and search for valleys (8 atoms, 8 bands, 490 irreducible k-points): 25 s on 4 vCPUs (Intel Xeon).", "Together these used 2.9 vCPU-hours."]}}